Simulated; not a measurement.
{"formula": "Na4HoNp3N8", "space_group": "C2/m", "property": "band gap", "method": {"name": "HSE06, without phonons or spin–orbit coupling", "program": "our DFT code"}, "notes": ["HSE06 exaggerates a metal's splitting of the spins, and can make a half-metal of one that really has no such gap, or no moments.", "The calculation keeps the crystal's symmetry, so it could miss a gap that needs orbitals or charges to order, or atoms to pair.", "The remaining notes are on the crystal's structure and ground state.", "Ho is calculated as trivalent, with its 4f electrons held in the core, so their moment and levels are left out. Its PAW file is pslibrary's, regenerated with an added f projector that was set by agreement with VASP.", "A partly filled 5f shell has several states in r²SCAN, and a calculation can end in one that is up to 0.1 eV per atom above the lowest, with another gap and another ranking of the magnetic orders. In our tests, r²SCAN's volumes for metals with moments on uranium, plutonium or americium ran from 6% too small to 15% too large. An order of the 5f electrons can distort a crystal far more here than it really does: in our tests it strained a cubic one by 3.5%.", "The ground state's moments on neptunium are the spins alone, without the orbital moments that spin–orbit coupling brings. The real moments on neptunium, and their order, may be quite different, and in many such metals they vanish.", "DFT can miss strong correlation in the 5f bands of neptunium, so the real states at the Fermi level may be quite different.", "The ground state's band edges weren't searched for again with spin–orbit coupling, so its gap with that may be too wide. The ground state's two gaps alone don't show whether spin–orbit coupling has inverted the bands.", "The ground state's values with spin–orbit coupling are our DFT code's without it, plus the changes that VASP finds in r²SCAN, since our DFT code can't add it with our PAW files that hold 4f electrons in the core.", "r²SCAN can give a metal moments that are too large, or that the real one lacks, and can choose the wrong order."], "caution": "Some of these results are doubtful; see the notes after them.", "values": {"band_gap_eV": 0.0, "gap_of_one_spin_eV": 2.22}, "structure": {"cell": {"a": 11.824, "b": 6.955, "c": 6.931, "beta": 125.59}, "sites": [["Na", "2a", 0, 0, 0], ["Na", "2b", 0, 0.5, 0], ["Na", "4f", 0.25, 0.25, 0.5], ["Ho", "2c", 0, 0, 0.5], ["Np", "2d", 0, 0.5, 0.5], ["Np", "4e", 0.25, 0.25, 0], ["N", "4i", 0.2398, 0, 0.7959], ["N", "4i", 0.2821, 0, 0.255], ["N", "8j", 0.0299, 0.2643, 0.7438]], "relaxed_in": "r²SCAN", "starting_structure": "a calculated one from the Alexandria database"}, "ground_state": {"method": "r²SCAN", "program": "our DFT code", "energy_above_hull_meV_per_atom": 0, "band_gap_eV": 0.0, "band_gap_with_spin_orbit_eV": 0.07, "magnetic_order_without_4f_moments": "ferrimagnetic", "kind_of_order_is_decided_in_this_method": false}, "notes_on_the_results": {"notes": ["The bands touch, cross or nearly do, so any gap is under 0.05 eV.", "The band edges aren't followed once the gap has closed, so how far the bands overlap or have crossed is unknown.", "It is a half-metal in HSE06: the minority spin has a gap of 2.22 eV, with the Fermi level about 1.2 eV above the gap's lower edge.", "In r²SCAN it is a half-metal too.", "The remaining notes are on the crystal's structure and ground state.", "The crystal's relaxation began in space group R-3m with 16 atoms in the primitive cell, and didn't keep that symmetry.", "The magnetic order is undecided, since the lowest states are too close to rank with confidence.", "The ground state's bands, in r²SCAN, touch or overlap only slightly, and that functional can close a real gap."], "on_the_method": {"known_error": "In our tests HSE06 and r²SCAN disagreed on which magnets are half-metals, as on Co₂MnSi and Co₂FeSi, and we have no test of one spin's gap against measurement."}}, "run_times": {"this_property": ["Our DFT code, HSE06 single point with band energies, 2 runs (16 atoms, 4×4×4 k-mesh, bands at 4 k-points, spin-polarised): 9.3 to 11 min each on 16 vCPUs (Intel Xeon).", "Our DFT code, PBEsol+U single point, 5 runs (16 atoms, 16 k-points, spin-polarised): 16 to 26 s each on 4 vCPUs (Intel Xeon), summing to 1.7 min.", "Our DFT code, PBEsol+U search for the lowest filling of the orbitals (16 atoms, 16 k-points, spin-polarised, light settings): 60 s on 4 vCPUs (Intel Xeon).", "Together these used 5.7 vCPU-hours."]}}